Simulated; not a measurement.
{"material": "Ge/Si₀.₄₃₇₅Ge₀.₅₆₂₅ on Si₀.₂₅Ge₀.₇₅(110)", "family": "junctions of silicon, germanium and tin", "design": {"substrate": "Si0.25Ge0.75", "face": "110", "first": "Ge", "second": "Si0.4375Ge0.5625"}, "junction": "Ge/Si₀.₄₃₇₅Ge₀.₅₆₂₅ on Si₀.₂₅Ge₀.₇₅(110)", "substrate": "Si0.25Ge0.75", "face": "110", "method": "VASP. Each layer is strained to the substrate's lattice and relaxed in r²SCAN+rVV10. Its band edges are HSE06's, plus the shift that spin–orbit coupling gives the valence edge in r²SCAN. A superlattice of the two, relaxed in r²SCAN, lines them up. An alloy's conduction edge is the centre of its lowest unfolded valley. Its valence edge comes from the centre of its cell's three top levels, split again by the standard three-band formula, with its parents' calculated splitting under this strain and the cell's own strength of spin–orbit coupling.", "check_against_measurements": {"summary": "Against 19 measured junctions on (001), the barrier for holes missed by 0.10 eV on average, which passed narrowly. Most were measured by only one laboratory each, 17 have pure silicon as one side, and only three differ in tin, by up to 10%. The four barriers for electrons all join silicon to alloys with at most 35% germanium, so those in germanium-rich or tin alloys are unchecked, as are junctions of germanium with its tin alloys, the (110) face and the gaps.", "properties": {"barrier for holes": {"bar": "met", "least_change_taken_as_resolved": "0.2 eV"}, "barrier for electrons": {"bar": "missed, with only four measured junctions against the six needed, though those were 0.05 eV off on average", "least_change_taken_as_resolved": "0.2 eV"}}}, "limits": "The atoms are at rest and the interfaces abrupt. Each layer is taken as coherent and uniform, whether or not it could be grown so. This method's gaps are mostly too small, by up to about 0.3 eV in cubic III–V compounds, 0.5 in cubic II–VI ones and 0.9 in ZnO, so it can close a narrow gap that is really open. Against the centre of the top levels in cells of 256 atoms, in r²SCAN without spin–orbit coupling, an alloy's valence edge was mostly within 0.04 eV, but up to 0.12 too low in alloys of very unlike anions, whose highest, partly localised level lay up to 0.18 above it. The small cell also mixes the valleys, so the conduction edge can lie 0.3 eV above the cell's lowest level, and is then uncertain by about 0.1.", "definition": "A barrier is the step in energy that a carrier meets in passing from the first layer into the second, as the mean of the superlattice's two interfaces. For electrons it is the second layer's conduction edge less the first's, and for holes the first layer's valence edge less the second's.", "barriers_eV": {"HSE06": {"electrons": -0.079, "holes": 0.339}, "HSE06 with spin–orbit coupling": {"electrons": -0.079, "holes": 0.391}}, "alignment_as_calculated": "of type II, with electrons in the second layer and holes in the first, whose edges lie 0.57 eV apart, though its smaller barrier is near enough to zero for the method's error to change the type", "first_layer": {"material": "Ge", "cell": "four atoms", "unstrained_a_by_Vegards_law_A": 5.65, "mean_strain_in_plane_percent": -0.96, "strain_along_growth_axis_percent": 0.44, "mean_tensile_stress_in_plane_GPa": -1.8, "mean_bond_lengths_A": {"Ge–Ge": 2.435}, "band_gap_eV": {"HSE06": 0.739, "HSE06 with spin–orbit coupling": 0.646}, "HSE06_valleys_above_conduction_edge_eV": {"L": [0.16, 0.16, -0.0, -0.0], "Δ": [0.27, 0.27, 0.18], "Γ": [0.26], "X": [0.47, 0.47, 0.29]}, "r2SCAN_splitting_of_top_two_valence_bands_eV": 0.071, "structure_before_relaxing": {"cell_A": [[3.957, 0.0, 0.0], [0.0, 5.596, 0.0], [0.0, 0.0, 4.018]], "symbols": ["Ge", "Ge", "Ge", "Ge"], "positions_A": [[0.0, 0.0, 1.005], [0.0, 1.399, 3.014], [1.978, 2.798, 3.014], [1.978, 4.197, 1.005]]}, "structure_after_relaxing": {"cell_A": [[3.957, 0.0, 0.0], [0.0, 5.596, 0.0], [0.0, 0.0, 4.013]], "symbols": ["Ge", "Ge", "Ge", "Ge"], "positions_A": [[0.0, 0.005, 1.003], [-0.0, 1.394, 3.01], [1.978, 2.803, 3.01], [1.978, 4.192, 1.003]]}}, "second_layer": {"material": "Si0.4375Ge0.5625", "cell": "one special quasirandom structure of 32 atoms", "unstrained_a_by_Vegards_law_A": 5.555, "mean_strain_in_plane_percent": 0.74, "strain_along_growth_axis_percent": -0.53, "mean_tensile_stress_in_plane_GPa": 1.7, "mean_bond_lengths_A": {"Ge–Ge": 2.45, "Si–Ge": 2.407, "Si–Si": 2.37}, "band_gap_eV": {"HSE06": 0.999, "HSE06 with spin–orbit coupling": 0.958}, "HSE06_valleys_above_conduction_edge_eV": {"Δ": [0.0, 0.0, 0.02], "X": [0.13, 0.13, 0.1], "L": [0.22, 0.23, 0.37, 0.34], "Γ": [1.11]}, "splitting_of_top_two_valence_bands_from_its_parents_under_this_strain_eV": 0.067, "small_cells_own_highest_level_above_the_valence_edge_eV": 0.02, "structure_before_relaxing": {"cell_A": [[7.914, 0.0, 0.0], [0.0, 11.192, 0.0], [0.0, 0.0, 7.821]], "symbols": ["Si", "Ge", "Ge", "Si", "Ge", "Si", "Ge", "Si", "Si", "Si", "Ge", "Si", "Ge", "Si", "Ge", "Ge", "Ge", "Ge", "Si", "Si", "Ge", "Ge", "Si", "Ge", "Ge", "Ge", "Si", "Ge", "Ge", "Si", "Si", "Ge"], "positions_A": [[0.0, 0.0, 0.978], [0.0, 1.399, 2.933], [1.978, 2.798, 2.933], [1.978, 4.197, 0.978], [0.0, 0.0, 4.888], [0.0, 1.399, 6.844], [1.978, 2.798, 6.844], [1.978, 4.197, 4.888], [0.0, 5.596, 0.978], [0.0, 6.995, 2.933], [1.978, 8.394, 2.933], [1.978, 9.793, 0.978], [0.0, 5.596, 4.888], [0.0, 6.995, 6.844], [1.978, 8.394, 6.844], [1.978, 9.793, 4.888], [3.957, 0.0, 0.978], [3.957, 1.399, 2.933], [5.935, 2.798, 2.933], [5.935, 4.197, 0.978], [3.957, 0.0, 4.888], [3.957, 1.399, 6.844], [5.935, 2.798, 6.844], [5.935, 4.197, 4.888], [3.957, 5.596, 0.978], [3.957, 6.995, 2.933], [5.935, 8.394, 2.933], [5.935, 9.793, 0.978], [3.957, 5.596, 4.888], [3.957, 6.995, 6.844], [5.935, 8.394, 6.844], [5.935, 9.793, 4.888]]}, "structure_after_relaxing": {"cell_A": [[7.914, 0.0, 0.0], [0.0, 11.192, 0.0], [0.0, 0.0, 7.814]], "symbols": ["Si", "Ge", "Ge", "Si", "Ge", "Si", "Ge", "Si", "Si", "Si", "Ge", "Si", "Ge", "Si", "Ge", "Ge", "Ge", "Ge", "Si", "Si", "Ge", "Ge", "Si", "Ge", "Ge", "Ge", "Si", "Ge", "Ge", "Si", "Si", "Ge"], "positions_A": [[0.013, -0.004, 0.947], [-0.023, 1.409, 2.896], [1.969, 2.851, 2.923], [1.947, 4.245, 0.969], [-0.017, 0.023, 4.915], [-0.022, 1.408, 6.871], [1.94, 2.822, 6.846], [1.965, 4.22, 4.892], [-0.013, 5.593, 0.976], [-0.022, 6.983, 2.898], [1.939, 8.393, 2.892], [1.945, 9.819, 0.967], [0.015, 5.62, 4.884], [-0.023, 6.981, 6.869], [1.97, 8.362, 6.876], [1.967, 9.794, 4.892], [3.941, -0.033, 0.976], [3.98, 1.438, 2.916], [5.945, 2.82, 2.894], [5.97, 4.192, 0.97], [3.975, -0.003, 4.884], [3.981, 1.437, 6.851], [5.973, 2.793, 6.876], [5.949, 4.163, 4.891], [3.972, 5.562, 0.946], [3.979, 7.009, 2.917], [5.972, 8.362, 2.92], [5.969, 9.764, 0.968], [3.941, 5.592, 4.914], [3.978, 7.006, 6.851], [5.942, 8.334, 6.846], [5.949, 9.733, 4.891]]}}, "superlattice_before_relaxing": {"cell_A": [[7.914, 0.0, 0.0], [0.0, 11.192, 0.0], [0.0, 0.0, 31.679]], "symbols": ["Ge", "Ge", "Ge", "Ge", "Ge", "Ge", "Ge", "Ge", "Ge", "Ge", "Ge", "Ge", "Ge", "Ge", "Ge", "Ge", "Ge", "Ge", "Ge", "Ge", "Ge", "Ge", "Ge", "Ge", "Ge", "Ge", "Ge", "Ge", "Ge", "Ge", "Ge", "Ge", "Ge", "Ge", "Ge", "Ge", "Ge", "Ge", "Ge", "Ge", "Ge", "Ge", "Ge", "Ge", "Ge", "Ge", "Ge", "Ge", "Ge", "Ge", "Ge", "Ge", "Ge", "Ge", "Ge", "Ge", "Ge", "Ge", "Ge", "Ge", "Ge", "Ge", "Ge", "Ge", "Si", "Ge", "Ge", "Si", "Ge", "Si", "Ge", "Si", "Si", "Si", "Ge", "Si", "Ge", "Si", "Ge", "Ge", "Ge", "Ge", "Si", "Si", "Ge", "Ge", "Si", "Ge", "Ge", "Ge", "Si", "Ge", "Ge", "Si", "Si", "Ge", "Si", "Ge", "Ge", "Si", "Ge", "Si", "Ge", "Si", "Si", "Si", "Ge", "Si", "Ge", "Si", "Ge", "Ge", "Ge", "Ge", "Si", "Si", "Ge", "Ge", "Si", "Ge", "Ge", "Ge", "Si", "Ge", "Ge", "Si", "Si", "Ge"], "positions_A": [[0.0, 0.005, 1.003], [0.0, 1.394, 3.01], [1.978, 2.803, 3.01], [1.978, 4.192, 1.003], [0.0, 0.005, 5.016], [0.0, 1.394, 7.022], [1.978, 2.803, 7.022], [1.978, 4.192, 5.016], [0.0, 0.005, 9.029], [0.0, 1.394, 11.035], [1.978, 2.803, 11.035], [1.978, 4.192, 9.029], [0.0, 0.005, 13.042], [0.0, 1.394, 15.048], [1.978, 2.803, 15.048], [1.978, 4.192, 13.042], [0.0, 5.601, 1.003], [0.0, 6.99, 3.01], [1.978, 8.399, 3.01], [1.978, 9.788, 1.003], [0.0, 5.601, 5.016], [0.0, 6.99, 7.022], [1.978, 8.399, 7.022], [1.978, 9.788, 5.016], [0.0, 5.601, 9.029], [0.0, 6.99, 11.035], [1.978, 8.399, 11.035], [1.978, 9.788, 9.029], [0.0, 5.601, 13.042], [0.0, 6.99, 15.048], [1.978, 8.399, 15.048], [1.978, 9.788, 13.042], [3.957, 0.005, 1.003], [3.957, 1.394, 3.01], [5.935, 2.803, 3.01], [5.935, 4.192, 1.003], [3.957, 0.005, 5.016], [3.957, 1.394, 7.022], [5.935, 2.803, 7.022], [5.935, 4.192, 5.016], [3.957, 0.005, 9.029], [3.957, 1.394, 11.035], [5.935, 2.803, 11.035], [5.935, 4.192, 9.029], [3.957, 0.005, 13.042], [3.957, 1.394, 15.048], [5.935, 2.803, 15.048], [5.935, 4.192, 13.042], [3.957, 5.601, 1.003], [3.957, 6.99, 3.01], [5.935, 8.399, 3.01], [5.935, 9.788, 1.003], [3.957, 5.601, 5.016], [3.957, 6.99, 7.022], [5.935, 8.399, 7.022], [5.935, 9.788, 5.016], [3.957, 5.601, 9.029], [3.957, 6.99, 11.035], [5.935, 8.399, 11.035], [5.935, 9.788, 9.029], [3.957, 5.601, 13.042], [3.957, 6.99, 15.048], [5.935, 8.399, 15.048], [5.935, 9.788, 13.042], [0.013, 11.188, 16.999], [7.891, 1.409, 18.948], [1.969, 2.851, 18.974], [1.947, 4.245, 17.02], [7.897, 0.023, 20.966], [7.892, 1.408, 22.922], [1.94, 2.822, 22.897], [1.965, 4.22, 20.944], [7.901, 5.593, 17.027], [7.892, 6.983, 18.949], [1.939, 8.393, 18.943], [1.945, 9.819, 17.018], [0.015, 5.62, 20.935], [7.891, 6.981, 22.92], [1.97, 8.362, 22.927], [1.967, 9.794, 20.944], [3.941, 11.159, 17.027], [3.98, 1.438, 18.967], [5.945, 2.82, 18.945], [5.97, 4.192, 17.021], [3.975, 11.189, 20.935], [3.981, 1.437, 22.902], [5.973, 2.793, 22.927], [5.949, 4.163, 20.942], [3.972, 5.562, 16.997], [3.979, 7.009, 18.968], [5.972, 8.362, 18.972], [5.969, 9.764, 17.02], [3.941, 5.592, 20.965], [3.978, 7.006, 22.902], [5.942, 8.334, 22.898], [5.949, 9.733, 20.942], [0.013, 11.188, 24.813], [7.891, 1.409, 26.762], [1.969, 2.851, 26.789], [1.947, 4.245, 24.834], [7.897, 0.023, 28.78], [7.892, 1.408, 30.736], [1.94, 2.822, 30.711], [1.965, 4.22, 28.758], [7.901, 5.593, 24.841], [7.892, 6.983, 26.763], [1.939, 8.393, 26.757], [1.945, 9.819, 24.833], [0.015, 5.62, 28.749], [7.891, 6.981, 30.734], [1.97, 8.362, 30.741], [1.967, 9.794, 28.758], [3.941, 11.159, 24.841], [3.98, 1.438, 26.781], [5.945, 2.82, 26.759], [5.97, 4.192, 24.835], [3.975, 11.189, 28.749], [3.981, 1.437, 30.716], [5.973, 2.793, 30.741], [5.949, 4.163, 28.757], [3.972, 5.562, 24.811], [3.979, 7.009, 26.782], [5.972, 8.362, 26.786], [5.969, 9.764, 24.834], [3.941, 5.592, 28.779], [3.978, 7.006, 30.716], [5.942, 8.334, 30.712], [5.949, 9.733, 28.756]]}, "superlattice_after_relaxing": {"cell_A": [[7.914, 0.0, 0.0], [0.0, 11.192, 0.0], [0.0, 0.0, 31.679]], "symbols": ["Ge", "Ge", "Ge", "Ge", "Ge", "Ge", "Ge", "Ge", "Ge", "Ge", "Ge", "Ge", "Ge", "Ge", "Ge", "Ge", "Ge", "Ge", "Ge", "Ge", "Ge", "Ge", "Ge", "Ge", "Ge", "Ge", "Ge", "Ge", "Ge", "Ge", "Ge", "Ge", "Ge", "Ge", "Ge", "Ge", "Ge", "Ge", "Ge", "Ge", "Ge", "Ge", "Ge", "Ge", "Ge", "Ge", "Ge", "Ge", "Ge", "Ge", "Ge", "Ge", "Ge", "Ge", "Ge", "Ge", "Ge", "Ge", "Ge", "Ge", "Ge", "Ge", "Ge", "Ge", "Si", "Ge", "Ge", "Si", "Ge", "Si", "Ge", "Si", "Si", "Si", "Ge", "Si", "Ge", "Si", "Ge", "Ge", "Ge", "Ge", "Si", "Si", "Ge", "Ge", "Si", "Ge", "Ge", "Ge", "Si", "Ge", "Ge", "Si", "Si", "Ge", "Si", "Ge", "Ge", "Si", "Ge", "Si", "Ge", "Si", "Si", "Si", "Ge", "Si", "Ge", "Si", "Ge", "Ge", "Ge", "Ge", "Si", "Si", "Ge", "Ge", "Si", "Ge", "Ge", "Ge", "Si", "Ge", "Ge", "Si", "Si", "Ge"], "positions_A": [[-0.008, 0.018, 0.975], [-0.003, 1.391, 2.999], [1.978, 2.806, 2.999], [1.975, 4.206, 0.995], [0.001, 0.009, 5.012], [-0.0, 1.395, 7.022], [1.978, 2.806, 7.024], [1.978, 4.189, 5.012], [-0.001, 0.008, 9.031], [-0.001, 1.395, 11.04], [1.979, 2.804, 11.041], [1.977, 4.194, 9.033], [0.002, 0.011, 13.049], [0.002, 1.378, 15.074], [1.966, 2.826, 15.083], [1.977, 4.187, 13.051], [-0.008, 5.62, 0.981], [-0.003, 6.99, 3.005], [1.977, 8.403, 3.013], [1.974, 9.791, 1.006], [0.0, 5.602, 5.012], [-0.001, 6.989, 7.023], [1.977, 8.4, 7.027], [1.978, 9.788, 5.021], [-0.001, 5.605, 9.035], [-0.001, 6.993, 11.045], [1.979, 8.402, 11.042], [1.978, 9.789, 9.034], [0.003, 5.602, 13.052], [0.002, 6.962, 15.082], [1.967, 8.412, 15.075], [1.977, 9.786, 13.052], [3.964, -0.002, 1.009], [3.96, 1.391, 3.012], [5.936, 2.808, 3.0], [5.941, 4.178, 0.975], [3.956, 0.01, 5.021], [3.956, 1.396, 7.027], [5.935, 2.806, 7.024], [5.935, 4.192, 5.012], [3.957, 0.006, 9.03], [3.957, 1.392, 11.036], [5.934, 2.806, 11.047], [5.935, 4.193, 9.035], [3.955, 0.015, 13.048], [3.954, 1.411, 15.053], [5.947, 2.816, 15.087], [5.936, 4.191, 13.061], [3.966, 5.611, 0.984], [3.96, 6.99, 3.003], [5.937, 8.406, 3.005], [5.939, 9.761, 0.972], [3.956, 5.603, 5.011], [3.957, 6.99, 7.02], [5.935, 8.401, 7.02], [5.935, 9.792, 5.013], [3.957, 5.603, 9.027], [3.957, 6.989, 11.034], [5.934, 8.404, 11.039], [5.935, 9.788, 9.028], [3.953, 5.605, 13.043], [3.954, 6.995, 15.048], [5.946, 8.391, 15.049], [5.936, 9.791, 13.048], [0.02, 11.176, 17.024], [7.893, 1.412, 18.954], [1.969, 2.849, 18.983], [1.948, 4.233, 17.028], [7.896, 0.021, 20.967], [7.892, 1.407, 22.922], [1.94, 2.82, 22.894], [1.965, 4.223, 20.946], [7.906, 5.574, 17.05], [7.894, 6.98, 18.952], [1.94, 8.387, 18.937], [1.947, 9.816, 17.016], [0.015, 5.62, 20.938], [7.891, 6.981, 22.921], [1.971, 8.36, 22.924], [1.966, 9.792, 20.937], [3.935, 11.166, 17.021], [3.979, 1.442, 18.964], [5.945, 2.818, 18.951], [5.966, 4.204, 17.047], [3.977, 11.184, 20.928], [3.982, 1.435, 22.897], [5.975, 2.791, 22.926], [5.95, 4.162, 20.946], [3.965, 5.551, 17.016], [3.978, 7.01, 18.973], [5.973, 8.355, 18.975], [5.968, 9.789, 17.051], [3.943, 5.59, 20.969], [3.979, 7.005, 22.905], [5.943, 8.332, 22.901], [5.951, 9.728, 20.945], [0.014, 11.186, 24.81], [7.891, 1.408, 26.756], [1.968, 2.853, 26.783], [1.946, 4.244, 24.829], [7.895, 0.019, 28.774], [7.888, 1.424, 30.712], [1.949, 2.8, 30.677], [1.967, 4.225, 28.75], [7.901, 5.589, 24.835], [7.892, 6.978, 26.754], [1.938, 8.389, 26.751], [1.944, 9.817, 24.828], [0.013, 5.62, 28.741], [7.89, 7.007, 30.705], [1.98, 8.347, 30.716], [1.967, 9.795, 28.749], [3.94, 11.159, 24.841], [3.981, 1.44, 26.782], [5.946, 2.819, 26.747], [5.97, 4.19, 24.829], [3.977, 11.178, 28.744], [3.984, 1.423, 30.711], [5.964, 2.782, 30.704], [5.949, 4.164, 28.739], [3.972, 5.56, 24.812], [3.98, 7.009, 26.784], [5.975, 8.357, 26.783], [5.97, 9.762, 24.834], [3.945, 5.587, 28.78], [3.982, 7.002, 30.717], [5.935, 8.341, 30.711], [5.949, 9.729, 28.751]]}, "run_times": ["r²SCAN+rVV10 relaxation of a strained layer in VASP, 2 runs (4 to 32 atoms): 127 to 1,373 s each on 16 vCPUs (AMD EPYC, Intel Xeon).", "r²SCAN and HSE06 levels of a strained layer in VASP, 2 runs (4 to 32 atoms): 254 to 2,281 s each on 16 vCPUs (AMD EPYC).", "r²SCAN levels of a strained layer, without and with spin–orbit coupling, in VASP, 2 runs (4 to 32 atoms): 65 to 749 s each on 16 vCPUs (AMD EPYC).", "r²SCAN relaxation of the superlattice in VASP (128 atoms): 2,097 s on 60 vCPUs (AMD EPYC)."]}